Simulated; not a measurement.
{"what": "Modifying a surface, as before an etch: added F, on bare Ir(111)", "coverage": "9 F atoms in the cell, which is 11.8 per nm², or 3/4 for each (1×1) cell of the unreconstructed face", "series": "The coverage changes, through 1, 3, 4, 6, 9, 12 and 18 in the cell.", "method": "Plane-wave PAW DFT in our DFT code, with a smooth cutoff centred on 570 eV, a shifted 4×4 mesh, a dipole correction, and Gaussian smearing of 0.2 eV, extrapolated to zero. Slabs and gases were relaxed in r²SCAN+rVV10. RPBE and rev-vdW-DF2 are single points on the r²SCAN+rVV10 structures and lattice, and of those only rev-vdW-DF2 has dispersion. The cell keeps the untreated lattice, so a modified layer can be strained. Energies have no zero-point, thermal or spin–orbit terms, and none is a barrier. Each slab's energy had a search for lower electronic states, spin-polarised ones included. Each gas is the lowest of a few shapes, in each functional's own lowest spin, which needn't be the measured ground state.", "starting_surface": "Ir₆₀, over 76.4 Å². The slab was cut from the bulk crystal, with 5 atomic layers. The lowest 2 are held at the bulk's places.", "search": "Basin hopping with short anneals, on the learned potentials PET-MAD-XS and PET-MAD-S (1.6), which have no spin, tried 11,222 structures, with the added atoms on the surface, in its bonds and beneath it. The lowest structures on like materials and with other added elements were also tried here, first on a learned potential. The surface's own atoms could move, but none was added or lost. A structure didn't count if a molecule had come off, if two like added atoms had bonded, if one lay among the held atoms, or if it stood over 6 Å above the starting top. DFT calculated 16 of them and relaxed 7, with PET-MAD-S choosing the optimiser's steps. DFT ranked them without spin, apart from the few that had a search for lower states, and then tried 1 of the others again with spin. The lowest in this cell needn't be the real surface's form, nor one that it can reach.", "known_errors": "This kind's check against measurements passed for structures, and missed for energies and levels. In r²SCAN+rVV10, 25 bond lengths of adatoms on metals, Si and Ge were off by a mean 1.3% (0.03 Å), and the commonest site was right in all 30 layers, though for I on Ni(100) the lowest structure was a rebuilt one, and not the measured overlayer. It overbound H, O, Cl and I on metals by a mean 12% of the bond to the free atom (0.41 eV in 14 cases, against a mark of 8%), and by 28% in the four with a halogen. On those 14, rev-vdW-DF2 erred by 12% and RPBE by 5%. They take the lowest calculated coverage, which can be below the measured one. In r²SCAN+rVV10, eight changes of a work function, ionisation energy or electron affinity were off by a mean 38% (0.51 eV, against a mark of 25%), and 11 of 12 measured signs were right. The largest error was 87% (2.6 eV), for O on diamond, where the search found a rebuilt layer that the real surface needn't have. Against nine measured enthalpies of reactions among main-group gases, the bare electronic energies were off by a mean 2% (0.16 eV) in r²SCAN+rVV10, 8% in RPBE, 5% in rev-vdW-DF2 and 2% in HSE06. Against four of tungsten's fluorides, which also lack spin–orbit coupling, r²SCAN+rVV10 overbound by a mean 7% (0.9 eV). Removal energies haven't been checked against measurements, and aren't etch rates. They can jump by several eV between coverages, with how well the hole heals. Of about 1,600 whose remaining atoms another calculation also reached, a fifth were over 10% lower with the rest in its lowest known form. RPBE's removal energies can be far below the others'. In one test each on Si, TiN and HfO₂, relaxing the slabs in RPBE at its own volume raised them by 1, 5 and 19% (up to 0.65 eV), which closed under a fifth of that difference. A second search, twice as hard and from another seed, ended over 0.05 eV a cell above or below the first in 3 of 78 plain overlayers, and in 33 of 76 rebuilt layers. Those 33 differed by a median 3% of the mean reaction energy (0.04 eV), and four by over 10%. On the same structures and one k-point, VASP differed from our DFT code by a mean 0.7% in both 173 reaction energies (0.01 eV) and 100 removal energies (0.03 eV).", "lowest_structure_in_r²SCAN+rVV10": "The added atoms lie on the surface, and break none of its back bonds.", "reaction_energies_eV (negative is downhill)": [{"reaction": "1/2 F₂(g) → F(surface)", "mean_from_the_starting_surface": {"r²SCAN+rVV10": -2.62, "RPBE": -2.05, "rev-vdW-DF2": -2.4}, "methods_on_its_sign": "they agree", "mean_from_6_to_9_in_the_cell": {"r²SCAN+rVV10": -2.6, "RPBE": -1.97, "rev-vdW-DF2": -2.38}}, {"reaction": "F(g) → F(surface)", "mean_from_the_starting_surface": {"r²SCAN+rVV10": -3.48, "RPBE": -3.03, "rev-vdW-DF2": -3.58}, "methods_on_its_sign": "they agree"}, {"reaction": "HF(g) → F(surface) + 1/2 H₂(g)", "mean_from_the_starting_surface": {"r²SCAN+rVV10": 0.2, "RPBE": 0.65, "rev-vdW-DF2": 0.31}, "methods_on_its_sign": "they agree"}], "taking_off_an_atom": {"about": "The energy to take one atom of the surface into the gas, alone or with ligands from within 5 Å. PET-MAD-S ranked up to 12 unlike atoms that have enough within that reach, mostly with only their own and the nearest others, and DFT relaxed what the easiest of those left behind. That had no further search, so each value is an upper bound on its reaction's energy in this cell. A lone atom was taken from a modified site. Bonds and moves are net changes, since a like atom can drop into the hole. Only these products were tried.", "from_this_surface": [{"leaves_as": "IrF(g)", "its_unpaired_electrons_in_r²SCAN+rVV10": 2, "energy_eV": {"r²SCAN+rVV10": 7.42, "RPBE": 5.63, "rev-vdW-DF2": 7.29}, "methods_on_the_sign": "they agree", "bonds_cut": {"Ir–Ir": 9, "Ir–F": 1}, "net_bonds_gained_by_the_rest": {"Ir–F": 2}, "its_ligands": "It had none of its 1 ligand, and took 1 from other atoms.", "atoms_tried": 3, "largest_move_of_the_rest_Å": 1.47}, {"leaves_as": "IrF₄(g)", "its_unpaired_electrons_in_r²SCAN+rVV10": 3, "energy_eV": {"r²SCAN+rVV10": 4.79, "RPBE": 2.22, "rev-vdW-DF2": 4.36}, "methods_on_the_sign": "they agree", "bonds_cut": {"Ir–Ir": 9, "Ir–F": 3}, "net_bonds_gained_by_the_rest": {"Ir–F": 1}, "its_ligands": "It had 1 of its 4 ligands, and took 3 from other atoms.", "atoms_tried": 3, "largest_move_of_the_rest_Å": 1.55, "with_the_rest_in_its_lowest_known_form": {"about": "Another calculation reached a lower structure of the remaining atoms, by taking IrF off the surface with added F (6 in the cell). Getting there from this one may take several hops, which weren't calculated.", "energy_eV": {"r²SCAN+rVV10": 4.54, "RPBE": 2.02, "rev-vdW-DF2": 4.12}}}, {"leaves_as": "IrF₆(g)", "its_unpaired_electrons_in_r²SCAN+rVV10": 3, "energy_eV": {"r²SCAN+rVV10": 6.36, "RPBE": 3.21, "rev-vdW-DF2": 5.57}, "methods_on_the_sign": "they agree", "bonds_cut": {"Ir–Ir": 9, "Ir–F": 5}, "its_ligands": "It had 1 of its 6 ligands, and took 5 from other atoms.", "atoms_tried": 1, "largest_move_of_the_rest_Å": 0.17, "with_the_rest_in_its_lowest_known_form": {"about": "Another calculation reached a lower structure of the remaining atoms, by taking IrF off the surface with added F (4 in the cell). Getting there from this one may take several hops, which weren't calculated.", "energy_eV": {"r²SCAN+rVV10": 5.9, "RPBE": 2.79, "rev-vdW-DF2": 5.15}}}], "from_the_starting_surface": [{"leaves_as": "Ir(g)", "its_unpaired_electrons_in_r²SCAN+rVV10": 3, "energy_eV": {"r²SCAN+rVV10": 9.39, "RPBE": 8.04, "rev-vdW-DF2": 9.35}, "methods_on_the_sign": "they agree", "bonds_cut": {"Ir–Ir": 9}, "atoms_tried": 1, "largest_move_of_the_rest_Å": 0.05}]}, "the_modified_layer": {"about": "All in r²SCAN+rVV10, as means over each group. For the surface's own atoms, two numbers are the values before and after the modification. Bonds are judged by distance. A back bond joins two of the starting surface's atoms, other than H and terminal groups, and counts as broken once it's 25% longer or another atom has gone into it. ICOHP (more negative for a stronger covalent bond, and not a bond energy) and the bond order ICOBI come from our DFT code's own, still provisional projection, and compare only between bonds of the same elements. Bader's charges are left out where their basins are in doubt. Löwdin's depend on the projection, and show only trends.", "added_atoms": [{"atoms": "9 F, bonded to 1 Ir", "height_over_those_Å": 1.88, "Bader_charge_e": -0.48, "Löwdin_charge_e": -0.39, "F–Ir": {"length_Å": 1.885, "ICOHP_eV": -4.39, "ICOBI": 0.5}}], "lowest_and_highest_added_atom_over_the_starting_top_Å": [1.88, 1.89], "mean_distance_to_the_nearest_like_added_atom_Å": {"F": 2.68}, "the_surface's_atoms": [{"atoms": "9 Ir, bonded to 1 F of the added atoms", "rise_Å": 0.0, "Bader_charge_e": [-0.07, 0.43], "change_of_Löwdin_charge_e": 0.39, "back_bonds_an_atom": {"before": 9.0, "kept": 9.0}, "kept_back_bonds": {"to": "Ir", "length_Å": [2.699, 2.698], "ICOHP_eV": [-1.53, -1.45], "ICOBI": [0.277, 0.25]}}], "broken_back_bonds_in_the_cell": 0}, "levels_eV": {"work_function_before_and_after": {"r²SCAN+rVV10": [5.65, 8.37], "RPBE": [5.36, 7.84], "rev-vdW-DF2": [5.77, 8.23]}, "its_change": {"r²SCAN+rVV10": 2.72, "RPBE": 2.49, "rev-vdW-DF2": 2.46}}, "other_structures": {"others_that_r²SCAN+rVV10_relaxed_to_within_0.01_to_0.2_eV_a_cell": 4, "some_with_other_sites_or_bonds (which needn't be the next lowest)": [{"r²SCAN+rVV10_energy_above_this_one_eV_a_cell": 0.87, "added_atoms": "6 F bonded to 1 Ir; 3 F bonded to 2 Ir. Broken bonds of the surface's own: 7. New ones: 1."}]}, "structure": {"about": "Relaxed in r²SCAN+rVV10, in Cartesian Å, and without its 36 deepest atoms.", "cell": [[9.391, 0.0, 0.0], [-4.695, 8.133, 0.0], [0.0, 0.0, 28.0]], "added": ["F -0.68 4.07 12.69", "F 3.86 1.45 12.69", "F 3.86 6.68 12.69", "F 6.23 5.40 12.68", "F -0.75 1.37 12.68", "F 1.56 8.10 12.68", "F 6.23 2.73 12.68", "F 1.56 0.03 12.68", "F -0.75 6.77 12.68"], "others": ["Ir 6.25 5.41 10.80", "Ir 1.56 8.12 10.80", "Ir 3.89 1.39 10.80", "Ir -0.75 4.07 10.80", "Ir -0.77 6.77 10.80", "Ir 6.25 2.72 10.80", "Ir 1.56 0.02 10.80", "Ir -0.77 1.36 10.80", "Ir 3.89 6.75 10.80", "Ir 1.59 2.75 10.75", "Ir 1.59 5.38 10.75", "Ir 3.87 4.07 10.75", "Ir -1.57 5.43 8.67", "Ir 5.48 1.36 8.67", "Ir 7.82 2.71 8.67", "Ir -1.57 8.13 8.67", "Ir -3.91 6.78 8.67", "Ir 7.82 0.00 8.67", "Ir 5.50 4.07 8.64", "Ir 0.77 6.80 8.64", "Ir 0.77 1.34 8.64", "Ir 0.77 4.07 8.61", "Ir 3.14 2.70 8.61", "Ir 3.14 5.43 8.61"]}, "run_times": ["r²SCAN+rVV10 relaxation of the starting surface in our DFT code, with other functionals' single points (60 atoms): 1,848 s on 16 vCPUs (AMD EPYC).", "r²SCAN+rVV10 relaxations of a gas in our DFT code, with other functionals' single points, 8 runs (1 to 7 atoms): 29 to 2,480 s each on 8 vCPUs (AMD EPYC, Intel Xeon).", "relaxations with the treatment undone, on the learned potential PET-MAD-S (1.6): 19 s on 32 vCPUs (AMD EPYC).", "r²SCAN+rVV10 relaxations of the surfaces that products leave behind, in our DFT code, with other functionals' single points, 3 runs (59 to 67 atoms): 1,747 to 2,732 s each on 32 vCPUs (AMD EPYC, AMD EPYC 9755, Intel Xeon).", "basin hopping on the learned potentials PET-MAD-XS and PET-MAD-S (1.6), 2 runs (69 atoms): 1,261 to 1,455 s each on 16 vCPUs (AMD EPYC, Intel Xeon).", "r²SCAN+rVV10 relaxations of a coverage's candidates in our DFT code, with other functionals' single points, 2 runs (69 atoms): 3,470 to 3,572 s each on 32 vCPUs (Intel Xeon).", "relaxations with a learned potential, and not DFT, 3 runs (69 atoms): 1 to 2 s each on one shared H100."]}